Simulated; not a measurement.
{"formula": "LaTiIr2Ga", "space_group": "I-4m2", "property": "relaxed structure and formation energy", "method": {"name": "r²SCAN", "program": "dft", "known_error": "On alloys and other crystals with few anions or none in our tests, it missed measured formation enthalpies by 0.05 eV per atom and volumes by 1.5% on average. Its competing phases and elements may have used any of our builds. Put on one zero, their energies agreed within 0.13 meV per atom in nine of ten, but about one magnetic run in fifty ended in another state."}, "notes": ["A learned potential took the relaxation's first steps, and DFT finished it. No distortion of lower symmetry was looked for, except any that an order of spins or orbitals brings, so the crystal may be unstable against one.", "The values with spin–orbit coupling rest on a further run, with no atom moved. All the others leave it out.", "The hull is built from a list of measured and predicted phases of these elements, in the same method. Most of those were relaxed by a learned potential and then loosely by DFT, which in a few left the potential's cell as it was.", "In our tests the cohesive energies of 22 transition metals missed by 0.4 eV per atom on average, and a compound carries its elements' errors in proportion.", "The states at the Fermi level are averaged over about 0.1 eV.", "Our list of phases has no other structure of this formula, so none was compared."], "values": {"formation_energy_eV_per_atom": -0.865, "energy_above_hull_meV_per_atom": 29, "cohesive_energy_eV_per_atom": 6.01, "band_gap_eV": 0.0, "states_at_fermi_level_per_eV_per_atom": 0.73, "unenhanced_sommerfeld_coefficient_mJ_per_K2_per_mol_of_atoms": 1.71, "density_g_per_cm3": 11.02, "volume_Å3_per_atom": 19.31, "magnetic_order": "none", "formation_energy_with_spin_orbit_eV_per_atom": -0.858, "band_gap_with_spin_orbit_eV": 0.0, "states_at_fermi_level_with_spin_orbit_per_eV_per_atom": 0.76, "dimensions_of_bonding": 3, "is_polar": false, "nearest_neighbours_Å": {"Ir–Ga": 2.57, "Ti–Ir": 2.57, "La–Ir": 3.18}, "neighbours": {"La": "8 Ir at 3.18 Å, 4 Ti at 3.53 Å and 4 Ga at 3.53 Å", "Ti": "4 Ir at 2.57 Å, 4 Ga at 2.89 Å and 4 La at 3.53 Å [distorted cuboctahedron]", "Ir": "2 Ti at 2.57 Å, 2 Ga at 2.57 Å, 1 Ir at 2.66 Å and 4 La at 3.18 Å", "Ga": "4 Ir at 2.57 Å, 4 Ti at 2.89 Å and 4 La at 3.53 Å [distorted cuboctahedron]"}, "lowest_mixture_of_other_formulas": [{"formula": "LaIrGa", "space_group": "Pnma", "share_of_atoms": 0.6, "formation_energy_eV_per_atom": -0.853, "structure_is_by_analogy": true}, {"formula": "TiIr", "space_group": "Cmmm", "share_of_atoms": 0.4, "formation_energy_eV_per_atom": -0.957, "structure_is_from": "OQMD"}], "energy_above_that_mixture_meV_per_atom": 29}, "structure": {"cell": {"a": 4.093, "c": 11.529}, "sites": [["La", "2a", 0, 0, 0], ["Ti", "2c", 0, 0.5, 0.25], ["Ir", "4e", 0, 0, 0.3846], ["Ga", "2d", 0, 0.5, 0.75]], "relaxed_in": "r²SCAN", "before_relaxation": {"source": "a calculated one from the Alexandria database", "space_group": "I-4m2", "cell": {"a": 4.105, "c": 11.633}, "sites": [["La", "2a", 0, 0, 0], ["Ti", "2c", 0, 0.5, 0.25], ["Ir", "4e", 0, 0, 0.3851], ["Ga", "2d", 0, 0.5, 0.75]]}}, "notes_on_the_results": {"notes": ["The formation energy is relative to double hcp La, ω-Ti (lower in r²SCAN than its usual form), fcc Ir and α-Ga.", "No lower state came from starting with parallel or opposed spins."]}, "run_times": {"relaxation_and_ground_state": ["The learned potential PET-MAD, first guess at the structure, which DFT may not use (5 atoms): 13 s on 4 vCPUs (AMD EPYC).", "r²SCAN single point, 10 runs: from 7 s (5 atoms, 100 k-points, spin-polarised) to 40 s (10 atoms, 200 k-points, spin-polarised, light settings) on 4 vCPUs (AMD EPYC), summing to 2.5 min.", "r²SCAN single point (10 atoms, 288 k-points, spin-polarised, light settings): 31 s on 16 vCPUs (AMD EPYC).", "r²SCAN relaxation (5 atoms, 400 k-points, 6 steps): 19 s on 4 vCPUs (AMD EPYC).", "r²SCAN single point with band energies (5 atoms, 512 k-points, bands at 187 k-points): 21 s on 4 vCPUs (AMD EPYC).", "r²SCAN single point with density of states (5 atoms, 243 k-points, 1,944-point k-mesh for the density of states): 16 s on 4 vCPUs (AMD EPYC).", "r²SCAN+SOC single point with density of states (5 atoms, 243 k-points, 1,944-point k-mesh for the density of states): 15 s on 16 vCPUs (AMD EPYC).", "Together these used 27 vCPU-minutes."]}}